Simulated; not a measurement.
{"formula": "Li4FeAsO6", "space_group": "C2", "property": "relaxed structure and formation energy", "method": {"name": "r²SCAN+U (U = 2.5 eV on Fe)", "program": "dft", "known_error": "On oxides and halides with a U in our tests, it missed measured formation enthalpies by 0.03 eV per atom and volumes by 1% on average. Its competing phases and elements may have used any of our builds. Put on one zero, their energies agreed within 0.13 meV per atom in nine of ten, but about one magnetic run in fifty ended in another state."}, "notes": ["A learned potential took the relaxation's first steps, and DFT finished it. No distortion of lower symmetry was looked for, except any that an order of spins or orbitals brings, so the crystal may be unstable against one.", "The hull is built from a list of measured and predicted phases of these elements, in the same method. Most of those were relaxed by a learned potential and then loosely by DFT, which in a few left the potential's cell as it was.", "The energies of the metals with a U, and of O₂, F₂ and Cl₂, each have a shift that is fitted to measured formation enthalpies.", "A label such as Li1 counts that element's sites, in the structure's order.", "The formation energy is relative to bcc Li, Fe's fitted energy, black As (not its usual form) and O₂'s fitted energy.", "Our list of phases has no other structure of this formula, so none was compared.", "Its gap is called direct or indirect in the zone of the magnetic cell, which is twice as large as the crystal's primitive cell and folds its bands.", "In our tests on oxides, the gap in r²SCAN with a U missed measured ones by 0.5 eV on average, and was about as often too wide as too narrow.", "r²SCAN+U can choose the wrong magnetic order, or give one to a crystal that really has none."], "values": {"formation_energy_eV_per_atom": -2.018, "energy_above_hull_meV_per_atom": 72, "band_gap_eV": 2.58, "gap_is_direct": false, "least_direct_gap_eV": 2.61, "density_g_per_cm3": 4.08, "volume_Å3_per_atom": 8.64, "magnetic_order": "antiferromagnetic", "kind_of_order_is_decided_in_this_method": true, "net_moment_μB_per_formula_unit": 0.0, "dimensions_of_bonding": 3, "is_polar": true, "nearest_neighbours_Å": {"As–O": 1.84, "Fe–O": 2.01, "Li–O": 2.02}, "neighbours": {"Li1 and Li2": "6 O at 2.05 to 2.28 Å [LiO₆ octahedron, uneven bonds, angles 78 to 103°]", "Li3": "6 O (2 at 2.02, 2 at 2.04 and 2 at 2.32 Å) [LiO₆ octahedron, uneven bonds, angles 80 to 99°]", "Li4": "6 O (2 at 2.08, 2 at 2.09 and 2 at 2.11 Å) [LiO₆ octahedron, angles 79 to 97°]", "Fe": "6 O (2 at 2.01, 2 at 2.02 and 2 at 2.03 Å) [FeO₆ octahedron, angles 78 to 95°]", "As": "6 O (2 at 1.84, 2 at 1.85 and 2 at 1.86 Å) [AsO₆ octahedron]", "O1, O2 and O3": "1 As at 1.84 to 1.86 Å, 1 Fe at 2.01 to 2.03 Å and 4 Li at 2.02 to 2.32 Å"}, "shortest_distances_of_other_pairs_Å": {"Li–Li": 2.81, "Li–Fe": 2.9}, "lowest_mixture_of_other_formulas": [{"formula": "Li3AsO4", "space_group": "Pmn2_1", "share_of_atoms": 0.667, "formation_energy_eV_per_atom": -2.161, "structure_is_from": "the Materials Project"}, {"formula": "LiFeO2", "space_group": "I4_1/amd", "share_of_atoms": 0.333, "formation_energy_eV_per_atom": -1.949, "structure_is_from": "the Materials Project"}], "energy_above_that_mixture_meV_per_atom": 72}, "structure": {"cell": {"a": 5.026, "b": 8.692, "c": 5.044, "beta": 109.71}, "sites": [["Li", "2a", 0, 0, 0], ["Li", "2a", 0, 0.3254, 0], ["Li", "2a", 0, 0.6482, 0], ["Li", "2b", 0, 0.1599, 0.5], ["Fe", "2b", 0, 0.8261, 0.5], ["As", "2b", 0, 0.4922, 0.5], ["O", "4c", 0.2164, 0.647, 0.727], ["O", "4c", 0.2273, 0.4872, 0.2804], ["O", "4c", 0.2352, 0.3454, 0.7259]], "relaxed_in": "r²SCAN+U (U = 2.5 eV on Fe)", "before_relaxation": {"source": "a calculated one from the Open Quantum Materials Database", "space_group": "C2", "cell": {"a": 5.013, "b": 8.629, "c": 5.025, "beta": 109.98}, "sites": [["Li", "2a", 0, 0, 0], ["Li", "2a", 0, 0.3209, 0], ["Li", "2a", 0, 0.6568, 0], ["Li", "2b", 0, 0.1595, 0.5], ["Fe", "2b", 0, 0.8265, 0.5], ["As", "2b", 0, 0.4918, 0.5], ["O", "4c", 0.2211, 0.6493, 0.7307], ["O", "4c", 0.229, 0.4877, 0.2771], ["O", "4c", 0.2389, 0.3426, 0.7303]]}}, "notes_on_the_results": {"notes": ["Through their 6 O, Li1 to Li3 each share edges with 8 Li, 2 Fe and 2 As, and corners with 2 Li (Li–O–Li 168 to 170°), 2 Fe and 2 As. Through its 6 O, Li4 shares edges with 6 Li, 3 Fe and 3 As, and corners with 6 Li (Li–O–Li 168 to 170°). Through its 6 O, Fe shares edges with 9 Li and 3 As, and corners with 6 Li. Through its 6 O, As shares edges with 9 Li and 3 Fe, and corners with 6 Li.", "Occupations of the d shells' natural orbitals, out of 1 for each spin, with U = 2.5 eV on Fe: Fe, majority 1.00 × 3, 0.99 × 2 and minority 0.27 × 2, 0.09 × 2, 0.07."]}, "run_times": {"relaxation_and_ground_state": ["The learned potential PET-OMat, first guess at the structure, which DFT may not use (12 atoms): 7 s on 4 vCPUs (AMD EPYC).", "r²SCAN+U single point, 10 runs (spin-polarised): from 13 s (12 atoms, 100 k-points, light settings) to 24 s (24 atoms, 48 k-points, light settings) on 4 vCPUs, summing to 2.8 min.", "r²SCAN+U single point, 5 runs (spin-polarised): from 8 s (24 atoms, 48 k-points, light settings) to 31 s (24 atoms, 256 k-points) on 16 vCPUs, summing to 86 s.", "r²SCAN+U relaxation, 2 runs (12 atoms, 100 k-points, spin-polarised): 8 s (6 steps) and 12 s (7 steps) on 16 vCPUs (Intel Xeon).", "r²SCAN+U search for the lowest filling of the orbitals (12 atoms, 3×3×3 k-mesh, spin-polarised, light settings): 93 s on 4 vCPUs (Intel Xeon).", "r²SCAN+U single point (12 atoms, 100 k-points, light settings): 16 s on 4 vCPUs (Intel Xeon).", "r²SCAN+U single point with band energies, 2 runs (24 atoms, 256 k-points, spin-polarised): 21 s (bands at 33 k-points) and 58 s (bands at 132 k-points) on 16 vCPUs.", "Together these used 68 vCPU-minutes."]}}